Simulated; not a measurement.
{"formula": "SrMgF4", "space_group": "I4_1/a", "property": "band gap", "method": {"name": "HSE06, without phonons or spin–orbit coupling, but for the values that name the coupling", "program": "dft"}, "notes": ["Coordinates of k are in the reciprocal axes of the conventional cell."], "caution": "The crystal's structure or ground state is in some doubt; see the notes after the results.", "structure": {"origin_choice": 2, "cell": {"a": 5.425, "c": 11.527}, "sites": [["Sr", "4a", 0, 0.25, 0.125], ["Mg", "4b", 0, 0.25, 0.625], ["F", "16f", 0.166, 0.0026, 0.7108]], "relaxed_in": "r²SCAN", "starting_structure": "a calculated one from the Alexandria database"}, "values": {"band_gap_eV": 9.06, "gap_type": "direct", "valence_top_at": "Γ", "conduction_bottom_at": "Γ", "least_direct_gap_eV": 9.06, "band_gap_with_spin_orbit_eV": 9.06}, "ground_state": {"method": "r²SCAN", "program": "dft", "energy_above_hull_meV_per_atom": 65, "band_gap_eV": 7.67, "magnetic_order": "none"}, "notes_on_the_results": {"notes": ["The valence bands are as high at the zone-boundary point k = (0, 0, 1), to within 0.01 eV.", "Spin–orbit coupling doesn't change the gap in r²SCAN on this structure, and so is taken not to change HSE06's.", "The remaining notes are on the crystal's structure and ground state.", "Another structure of this formula, a measured one (COD 2012071) in space group P2_1, lies 49 meV per atom below the crystal."], "on_the_method": {"known_error": "In our tests on 19 halides to which it gave over 6 eV, HSE06 was 2 eV narrower than the measured gap on average."}}, "run_times": {"this_property": ["HSE06 single point with band energies (12 atoms, 32 k-points, bands at 3 k-points): 9 s on 16 vCPUs (AMD EPYC).", "r²SCAN+SOC single point with band energies (12 atoms, 75 k-points, with a search for the band edges over many further k-points): 8 s on 16 vCPUs (AMD EPYC).", "Together these used 4.5 vCPU-minutes.", "Of these, the runs added for a study of the band edges with spin–orbit coupling (methods run: r²SCAN+SOC) used 2.1 vCPU-minutes.", "A calculation may also rest on runs that weren't added for it."]}}